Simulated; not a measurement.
{"formula": "FrBiMgTe3", "space_group": "P2_1/m", "property": "electric field gradients and quadrupole couplings", "method": {"name": "r²SCAN+rVV10", "program": "dft", "known_error": "In our tests on 74 crystals, 83 quadrupole couplings of various elements lay typically 10% from the measured ones, and within 25% four times in five, though small ones can be far off."}, "notes": ["The gradients are for atoms at rest. Vzz is the tensor's principal value of largest size. A coupling is the size of eQVzz/h, for the isotope's tabulated quadrupole moment Q (Stone, IAEA, INDC(NDS)-0833, 2021, and for Bi arXiv:2503.19488). A site's number counts its element's sites in the structure's order. The gradients are calculated with harder PAW data than usual, which can change the gradients at elements other than Bi by about a tenth.", "Spin–orbit coupling is left out, which can move the gradients at and beside Bi and Te. In our tests it moved some heavy elements' by next to nothing, and Bi's in Bi₂Se₃ by over half.", "The remaining notes are on the crystal's structure and ground state.", "Nearly all the compounds of Fr from which the hull is built are copies of like elements' compounds, so a missing competing phase is likelier than usual.", "Without spin–orbit coupling, the gap in r²SCAN+rVV10 of a compound of Pb, Bi or Po can be far wider than the real one, as it is in PbTe and Bi₂Te₃.", "With spin–orbit coupling a gap in r²SCAN+rVV10 is usually too narrow, so it needn't be nearer the real one than the gap without."], "caution": "Some of these results are doubtful; see the notes after them.", "values": {"sites": {"Fr": {"Vzz_1e21_V_per_m2": -9.13, "asymmetry": 0.82}, "Bi": {"Vzz_1e21_V_per_m2": -8.9, "asymmetry": 0.02, "Vzz_axis": "towards a neighbouring Te", "isotope": "209Bi", "quadrupole_coupling_size_MHz": 90.8, "highest_NQR_line_MHz": 15.1}, "Mg": {"Vzz_1e21_V_per_m2": -0.48, "asymmetry": 0.96, "isotope": "25Mg", "quadrupole_coupling_size_MHz": 2.29, "highest_NQR_line_MHz": 0.609}, "Te1": {"Vzz_1e21_V_per_m2": -15.2, "asymmetry": 0.58}, "Te2": {"Vzz_1e21_V_per_m2": 18.8, "asymmetry": 0.27}, "Te3": {"Vzz_1e21_V_per_m2": 4.21, "asymmetry": 0.84}}}, "structure": {"cell": {"a": 10.335, "b": 4.577, "c": 11.024, "beta": 110.5}, "sites": [["Fr", "2e", 0.2169, 0.25, 0.2516], ["Bi", "2e", 0.6701, 0.25, 0.1231], ["Mg", "2e", 0.0851, 0.25, 0.6141], ["Te", "2e", 0.1193, 0.25, 0.8756], ["Te", "2e", 0.5251, 0.25, 0.8386], ["Te", "2e", 0.7998, 0.25, 0.4573]], "relaxed_in": "r²SCAN+rVV10", "starting_structure": "a guess, made by putting other elements into another crystal's structure, with its cell estimated from like compounds, by learned potentials and a fit to DFT's volumes"}, "ground_state": {"method": "r²SCAN+rVV10", "program": "dft", "energy_above_hull_meV_per_atom": 11, "magnetic_order": "none"}, "notes_on_the_results": {"notes": ["By Löwdin's projections, Bi's p orbital along the axis of Vzz holds 0.86 electrons, and the two across it 0.84 each on average. These counts move charge from anions to cations, so they compare only between sites with like neighbours, and to about 0.03 electron. In our tests an imbalance of under 0.2 electron followed the gradient poorly.", "Where the asymmetry is near 1, Vzz's sign and axis say little."]}, "run_times": {"this_property": ["r²SCAN+rVV10 single point with electric field gradients (12 atoms, 72 k-points, 800 eV cutoff): 44 s on 16 vCPUs (Intel Xeon).", "r²SCAN+rVV10 single point (12 atoms, 72 k-points): 24 s on 16 vCPUs (Intel Xeon).", "Together these used 18 vCPU-minutes."]}}